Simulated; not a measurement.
{"material": "amorphous In₃₇Sn₃₆Zn₂₇ oxide", "family": "amorphous oxide semiconductors", "design": {"base": "Zn", "second": "Sn", "second_percent": 36, "third": "In", "third_percent": 37, "fourth": null, "fourth_percent": 0}, "nominal_atomic_percent": {"In": 14.54, "O": 60.71, "Sn": 14.15, "Zn": 10.61}, "method": "One cell of this glass, which learned potentials quenched from the melt and DFT then relaxed. One cell's values scatter about the glass's. Springs kept the hot anions from pairing. So fast a quench leaves more disorder than a real glass has, and the composition may really crystallise or unmix. VASP then calculated the cells in r²SCAN+rVV10 at one k-point, without spin. A cell counts as relaxed if no force is over 0.15 eV/Å. A learned potential proposes how the ions follow a strain or a field, and directions in which it slides are pinned. That can leave one cell's modulus a fifth too high. The moduli are Voigt's averages, an upper bound. Neighbours are counted within 1.32 times the cation's usual distance to its three nearest anions, and their means are over the cations. The mean bond length averages each kind of bond's median. The formation energy is from the elements' crystals and molecules, whose runs had their own cutoff and k-meshes, with no correction. The electrons' responses are plain r²SCAN's. The spectrum is of independent electrons on a finer mesh, with the empty bands raised by HSE06's shift. Tauc's line is fitted where α is 30,000 to 200,000 per cm, and no gap is given where it ends well below the cells' lowest transitions. The index is at 633 nm, from ε∞ in a finite field, with that spectrum's dispersion.", "check_against_measurements": {"summary": "Against measurements on dense films and bulk glasses of oxides and oxynitrides, this method's mean error, and its root-mean-square error in a change, were: density 1% low and 5% (45 cases); Young's modulus 18% low and 21% (29 cases); index 1% high and 3% (34 cases); dielectric constant κ 3% low and 37% (76 cases); Tauc gap 13% low and 23% (31 cases, and 1 with no value). Over amorphous materials of all sorts, they were 1% high and 2% for 50 bond lengths, and 1% high and 13% for 53 coordination numbers. No formation energy or thermal conductivity was compared.", "properties": {"density": {"bar": "met", "least_change_taken_as_resolved": "12%"}, "Young's modulus": {"bar": "missed, with an error in a change of 21% (23% among films), against a bar of 11% and 64% for predicting no change", "least_change_taken_as_resolved": "26%"}, "refractive index": {"bar": "missed, with an error in a change of 4.1% among films, against a bar of 3.5% and 19% for predicting no change", "least_change_taken_as_resolved": "7%"}, "dielectric constant κ": {"bar": "missed, with an error in a change of 37% (45% among films), against a bar of 15% and 90% for predicting no change", "least_change_taken_as_resolved": "57%"}, "mean bond length": {"bar": "missed, with an error in a change of 2.7% among films, against a bar of 2% and 22% for predicting no change", "least_change_taken_as_resolved": "4%"}, "mean coordination number": {"bar": "missed, with an error in a change of 13% (15% among films), against a bar of 10% and 69% for predicting no change", "least_change_taken_as_resolved": "17%"}}}, "atoms_in_the_cell": {"In": 14, "O": 60, "Sn": 14, "Zn": 11}, "density_g_per_cm3": 6.518, "youngs_modulus_gpa": 105.057, "mean_coordination": 5.41, "mean_bond_length_angstrom": 2.089, "formation_energy_ev_per_atom": -1.723, "bulk_modulus_gpa": 106.109, "shear_modulus_gpa": 39.348, "failures": [], "structure_from_the_learned_potential": {"cubic_cell_side_angstrom": 10.806, "positions_angstrom": {"In": [[3.037, 1.761, 3.861], [0.183, 2.841, 2.047], [8.376, 4.921, 1.749], [6.68, 7.449, 4.478], [0.409, 7.057, 7.739], [1.127, 10.107, 2.729], [7.592, 7.761, 7.34], [8.94, 9.436, 3.067], [9.235, 10.157, 6.186], [4.698, 0.962, 7.211], [3.302, 5.857, 5.172], [10.255, 1.719, 8.671], [5.885, 4.397, 3.568], [4.482, 8.066, 8.142]], "O": [[3.83, 9.756, 6.875], [0.326, 8.918, 6.629], [2.436, 5.75, 3.263], [7.725, 0.315, 2.777], [4.896, 0.848, 2.458], [3.535, 9.177, 2.595], [8.434, 2.551, 8.088], [5.76, 7.184, 6.46], [1.467, 6.033, 9.268], [2.162, 6.96, 1.112], [5.744, 9.416, 4.382], [9.413, 2.919, 5.21], [6.586, 1.855, 0.181], [3.756, 1.074, 0.137], [6.289, 9.827, 0.578], [5.057, 6.896, 1.067], [7.447, 6.243, 0.197], [6.506, 4.376, 9.161], [1.518, 9.752, 0.601], [2.224, 8.342, 8.266], [9.116, 6.639, 8.246], [0.059, 8.087, 9.845], [4.064, 3.345, 2.828], [3.856, 8.957, 10.226], [0.493, 2.354, 10.567], [1.546, 2.702, 4.92], [9.605, 4.801, 10.027], [3.462, 4.415, 6.533], [4.472, 6.111, 8.944], [8.566, 9.575, 8.049], [2.667, 1.288, 7.548], [10.489, 4.778, 3.296], [5.781, 2.798, 7.166], [9.798, 6.487, 1.331], [6.582, 2.681, 4.382], [6.384, 8.308, 8.973], [8.567, 8.754, 10.723], [2.149, 10.58, 4.545], [0.298, 8.111, 3.195], [4.044, 4.044, 0.143], [6.042, 0.509, 8.677], [9.02, 2.955, 1.739], [10.089, 10.518, 1.666], [7.643, 7.943, 2.715], [8.416, 8.277, 5.441], [0.614, 3.465, 8.08], [6.304, 4.23, 1.526], [1.642, 1.401, 2.249], [0.739, 0.018, 9.217], [4.535, 0.85, 5.083], [2.746, 7.831, 5.176], [8.881, 0.547, 10.133], [4.989, 6.225, 3.919], [1.168, 4.507, 1.116], [7.831, 5.392, 3.821], [7.494, 0.646, 5.794], [10.787, 0.744, 6.84], [0.13, 6.137, 5.823], [10.205, 10.571, 4.331], [8.005, 4.753, 6.478]], "Sn": [[7.263, 10.039, 9.565], [1.66, 10.312, 7.402], [9.468, 4.93, 5.044], [3.812, 9.515, 4.798], [0.75, 4.293, 9.903], [10.294, 9.912, 10.598], [9.213, 6.866, 10.266], [7.608, 2.667, 6.183], [2.097, 8.005, 10.275], [5.54, 5.467, 10.572], [4.987, 2.483, 1.103], [0.682, 6.277, 2.336], [6.311, 0.629, 4.064], [4.388, 10.147, 0.983]], "Zn": [[3.74, 7.203, 2.399], [2.011, 3.07, 6.782], [8.386, 4.597, 8.442], [0.742, 7.939, 5.024], [6.714, 7.972, 1.064], [1.87, 0.969, 10.76], [6.696, 2.357, 9.126], [3.034, 4.636, 1.708], [5.024, 4.642, 7.707], [8.168, 1.316, 1.175], [0.001, 1.559, 5.016]]}}, "structure_relaxed_by_dft": {"cubic_cell_side_angstrom": 10.803, "positions_angstrom": {"In": [[3.036, 1.767, 3.864], [0.188, 2.827, 2.035], [8.37, 4.916, 1.754], [6.679, 7.436, 4.475], [0.407, 7.06, 7.741], [1.144, 10.104, 2.721], [7.589, 7.747, 7.342], [8.951, 9.425, 3.056], [9.233, 10.149, 6.182], [4.699, 0.963, 7.203], [3.276, 5.855, 5.177], [10.244, 1.718, 8.665], [5.87, 4.4, 3.567], [4.484, 8.064, 8.139]], "O": [[3.833, 9.754, 6.874], [0.319, 8.917, 6.634], [2.428, 5.746, 3.269], [7.725, 0.304, 2.772], [4.905, 0.848, 2.455], [3.527, 9.188, 2.6], [8.425, 2.548, 8.081], [5.749, 7.176, 6.464], [1.474, 6.028, 9.257], [2.153, 6.964, 1.118], [5.744, 9.407, 4.382], [9.412, 2.92, 5.205], [6.587, 1.857, 0.176], [3.758, 1.078, 0.134], [6.288, 9.82, 0.574], [5.05, 6.875, 1.089], [7.439, 6.242, 0.197], [6.51, 4.386, 9.15], [1.526, 9.746, 0.599], [2.225, 8.351, 8.264], [9.118, 6.641, 8.249], [0.062, 8.077, 9.855], [4.055, 3.344, 2.828], [3.862, 8.948, 10.228], [0.491, 2.348, 10.564], [1.546, 2.713, 4.916], [9.612, 4.801, 10.028], [3.461, 4.419, 6.543], [4.46, 6.121, 8.953], [8.565, 9.57, 8.047], [2.666, 1.287, 7.548], [10.488, 4.774, 3.303], [5.779, 2.799, 7.151], [9.794, 6.48, 1.334], [6.576, 2.679, 4.377], [6.385, 8.299, 8.975], [8.568, 8.757, 10.724], [2.141, 10.578, 4.557], [0.287, 8.118, 3.182], [4.043, 4.034, 0.127], [6.036, 0.504, 8.673], [9.022, 2.953, 1.735], [10.096, 10.526, 1.66], [7.641, 7.94, 2.716], [8.418, 8.263, 5.442], [0.604, 3.464, 8.077], [6.303, 4.219, 1.527], [1.656, 1.398, 2.247], [0.743, 0.015, 9.207], [4.533, 0.848, 5.078], [2.738, 7.833, 5.17], [8.878, 0.55, 10.124], [4.975, 6.225, 3.933], [1.168, 4.501, 1.117], [7.822, 5.398, 3.822], [7.492, 0.642, 5.791], [10.779, 0.746, 6.837], [0.137, 6.141, 5.821], [10.205, 10.569, 4.326], [8.0, 4.76, 6.473]], "Sn": [[7.262, 10.035, 9.561], [1.658, 10.311, 7.393], [9.467, 4.934, 5.044], [3.811, 9.512, 4.8], [0.758, 4.29, 9.9], [10.293, 9.912, 10.587], [9.207, 6.865, 10.27], [7.607, 2.67, 6.174], [2.1, 7.997, 10.272], [5.536, 5.467, 10.567], [4.989, 2.484, 1.105], [0.68, 6.273, 2.341], [6.313, 0.625, 4.061], [4.389, 10.147, 0.98]], "Zn": [[3.733, 7.208, 2.417], [2.008, 3.073, 6.784], [8.398, 4.597, 8.437], [0.733, 7.955, 5.017], [6.704, 7.967, 1.072], [1.875, 0.968, 10.744], [6.692, 2.363, 9.119], [3.036, 4.642, 1.7], [5.03, 4.647, 7.708], [8.172, 1.309, 1.171], [0.004, 1.555, 5.013]]}}, "run_times": ["melt and quench on the learned potential PET-MAD-S 1.6 (with VASP's single points, to correct its pressure), 6 runs (97 to 104 atoms): 3,025 to 4,926 s each on 16 vCPUs (AMD EPYC, Intel Xeon).", "r²SCAN+rVV10 relaxation in VASP, 6 runs (97 to 104 atoms): 651 to 4,649 s each on 16 vCPUs (AMD EPYC, Intel Xeon).", "r²SCAN response to a field in VASP, 4 runs (97 to 104 atoms): 1,828 to 3,438 s each on 16 vCPUs (AMD EPYC, Intel Xeon).", "r²SCAN+rVV10 force constants in VASP, 4 runs (97 to 104 atoms): 1,389 to 2,051 s each on 16 vCPUs (AMD EPYC, Intel Xeon).", "r²SCAN+rVV10 elastic constants in VASP, 6 runs (97 to 104 atoms): 2,302 to 9,139 s each on 16 vCPUs (AMD EPYC, Intel Xeon).", "HSE06 levels in VASP, 4 runs (97 to 104 atoms): 258 to 468 s each on 16 vCPUs (AMD EPYC, Intel Xeon).", "r²SCAN optical spectrum in VASP, 4 runs (97 to 104 atoms): 1,393 to 2,452 s each on 16 vCPUs (Intel Xeon)."]}